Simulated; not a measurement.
{"formula": "RaLaCuO2(BO3)", "space_group": "P4bm", "property": "refractive index and optical absorption", "method": {"name": "r²SCAN by independent particles, moved to HSE06's gap, without excitons, local fields, phonons or spin–orbit coupling", "program": "dft", "known_error": "We have no test on magnets, and in our tests on 54 other crystals with direct gaps over 1.2 eV, it missed the refractive index measured below the gap by 3% on average."}, "notes": ["The onsets share the error of HSE06's gap. In our tests on nine magnetic oxides of copper, HSE06's gap was always wider than the measured one, by 1.4 eV on average.", "The remaining notes are on the crystal's structure and ground state.", "Nearly all the compounds of Ra from which the hull is built are copies of like elements' compounds, so a missing competing phase is likelier than usual.", "r²SCAN can choose the wrong magnetic order, or give one to a crystal that really has none."], "caution": "Some of these results are doubtful; see the notes after them.", "structure": {"cell": {"a": 5.606, "c": 7.671}, "sites": [["Ra", "2a", 0, 0, 0], ["La", "2a", 0, 0, 0.4983], ["Cu", "2b", 0.5, 0, 0.276], ["B", "2b", 0.5, 0, 0.7629], ["O", "2b", 0.5, 0, 0.9435], ["O", "4c", 0.1527, 0.6527, 0.6761], ["O", "4c", 0.2525, 0.7525, 0.2919]], "relaxed_in": "r²SCAN", "starting_structure": "a guess, made by putting other elements into another crystal's structure, with its cell estimated from like compounds, by learned potentials and a fit to DFT's volumes"}, "values": {"refractive_index_at_long_wavelengths": 2.06, "electronic_permittivity": 4.25, "refractive_index_at_589_nm": 2.17, "refractive_index_at_589_nm_by_polarisation": {"across c": 2.29, "along c": 1.9}, "birefringence_at_long_wavelengths": 0.271, "birefringence_at_589_nm": 0.392, "abbe_number": 10, "onset_of_direct_absorption_at_1_per_μm_eV": 3.36, "onset_above_band_gap_eV": 0.68, "onset_of_direct_absorption_at_10_per_μm_eV": 3.39, "direct_absorption_at_589_nm_per_μm": 0, "efficiency_of_an_ideal_solar_cell_0.5_μm_thick_by_direct_absorption_percent": 1.5}, "ground_state": {"method": "r²SCAN", "program": "dft", "energy_above_hull_meV_per_atom": 0, "magnetic_order": "antiferromagnetic"}, "notes_on_the_results": {"notes": ["Every transition is moved up by 2.10 eV, which makes the least direct gap 3.34 eV, as in HSE06. The band gap in HSE06 is 2.68 eV, and without phonons nothing is absorbed between the two.", "The transition across r²SCAN's least direct gap, at A, is forbidden or nearly so: its Kane energy 2|p|²/m is under 0.01 eV. The first transition at that point whose mean Kane energy is 1 eV or more lies 2.89 eV higher. But absorption is strong just above that gap, so the transition across the least direct gap doesn't describe the edge.", "Some polarisation reaches 1 per μm at 3.36 eV, and at 4.29 eV all of them do, a spread of 0.93 eV. By axis, it is first reached at 3.36 eV across c and 4.29 eV along c.", "Up to 10 eV, the mean ε₂, smoothed by 0.1 eV, has peaks of 8.3 at 3.5 eV, 0.98 at 5.0 eV and 0.64 at 6.4 eV.", "Sunlight (AM1.5G) offers 4.1 mA/cm² above the band gap of 2.68 eV, of which a film 500 nm thick on a mirror, with no reflection at its front, absorbs 0.7 by direct transitions. With only the radiative loss of a perfect absorber with that gap, a film's efficiency would be 1.5%. With so indirect a gap a real film also absorbs with a phonon's help, as silicon does, and could be far more efficient. That is as uncertain as the absorption near the edge.", "The shift exceeds the gap that it corrects, so the strength of the absorption near the edge is uncertain. Where that absorption is strong, the index is uncertain too, even at long wavelengths. In a magnet one shift for all transitions is crude, and those within an ion's own shell, which colour many such crystals, are missing. Local fields, which are strong in a molecule or a molecular ion, would lower the index most along its bonds, and can halve the birefringence. r²SCAN misplaces the f levels of La, so the transitions from or to them are unreliable.", "The remaining notes are on the crystal's structure and ground state.", "Without a U, the gap in r²SCAN of a compound with moments on an open d shell can be several times too narrow."]}, "run_times": {"this_property": ["HSE06 single point with band energies (18 atoms, 32 k-points, bands at 1 k-point, spin-polarised): 48 s on 32 vCPUs (Intel Xeon).", "r²SCAN single point with independent-particle optics, 2 runs (18 atoms, 150 k-points, spin-polarised): 2.5 min (1 k-point for the optics, 58 empty bands) and 9.2 min (87 empty bands, k·p interpolation between the k-points) on 16 vCPUs.", "Together these used 3.5 vCPU-hours."]}}